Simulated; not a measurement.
{"formula": "KNaPrTaO5", "space_group": "P4/nmm", "property": "orbital make-up of the electronic states", "method": {"name": "r²SCAN, with Löwdin's projections of the states", "program": "our DFT code", "known_error": "In our tests on 61 crystals, our DFT code and VASP agreed within 0.05 eV on a centre and 1 point on a share nine times in ten, but another choice of orbitals often changes a share by 10 to 60% of itself, and typically moves a centre by 0.1 eV, or by 0.3 for an early metal's d and 0.7 for a metal's p."}, "notes": ["Our DFT code projects the states on free atoms' orbitals, made orthogonal by Löwdin's method, and our own script averages over energy, so counts and shares are approximate.", "A shell's centre is the mean energy of the middle 80% of its filled states, over all its element's atoms, and its marks are the means around their 10% and 90% points. Its count includes its share of the bonds, so a formally empty shell has one too.", "What a shell has below the lowest energy that is counted, as in the 2s bands of N, O and F, is left out, so its count can be short.", "Energies are from the valence-band top, and states are counted down to −12 eV, or −17 for K 3p. A shell may have gaps between its marks, so its centre is a mean and needn't be a level. Weight in a distant band can pull a mark far out, and the centre too.", "The shares of the highest filled and the lowest empty state are means over any states that are degenerate with them. Those within 0.3 eV can differ, since a flatter band nearby can outweigh that state.", "The rest of the states lies in shells that aren't named, such as most elements' outer s, or in no orbital, as between the atoms. Most metals' empty p shells aren't projected on, so their neighbours' counts and shares take in part of that weight.", "The d shell of Pr is wide enough to take in part of the neighbours' states, so its weight in the filled states can be too high.", "These states are calculated without spin–orbit coupling, which would split Ta 5d.", "The remaining notes are on the crystal's structure and ground state.", "Pr is calculated as trivalent, with its 4f electrons held in the core, so their moment and levels are left out. Its PAW file is pslibrary's, regenerated with an added f projector that was set by agreement with VASP.", "Pr's filled 4f level can really lie above the anions' bands, and narrow the gap greatly.", "The gap in r²SCAN is usually too narrow, unless a real 4f level lies inside it.", "The ground state's values with spin–orbit coupling are our DFT code's without it, plus the changes that VASP finds in r²SCAN, since our DFT code can't add it with our PAW files that hold 4f electrons in the core."], "structure": {"origin_choice": 2, "cell": {"a": 5.771, "c": 8.261}, "sites": [["K", "2a", 0.75, 0.25, 0], ["Na", "2c", 0.25, 0.25, 0.2406], ["Pr", "2b", 0.75, 0.25, 0.5], ["Ta", "2c", 0.25, 0.25, 0.7447], ["O", "2c", 0.25, 0.25, 0.9672], ["O", "8j", 0.0209, 0.0209, 0.6745]], "relaxed_in": "r²SCAN", "starting_structure": "a calculated one from the Materials Project"}, "values": {"filled_shells": {"K 3p": {"electrons_per_atom": 6.0, "centre_eV": -12.67, "lower_mark_eV": -12.7, "upper_mark_eV": -12.6}, "Pr 5d": {"electrons_per_atom": 1.2, "centre_eV": -2.57, "lower_mark_eV": -3.7, "upper_mark_eV": -0.9}, "Ta 5d": {"electrons_per_atom": 2.5, "centre_eV": -3.27, "lower_mark_eV": -3.7, "upper_mark_eV": -2.7}, "O 2p": {"electrons_per_atom": 5.0, "centre_eV": -1.95, "lower_mark_eV": -3.5, "upper_mark_eV": -0.6}}, "shares_within_0.3_eV_of_the_valence_band_top_percent": {"O 2p": 97, "Pr 5d": 1, "the rest": 2}, "shares_within_0.3_eV_of_the_conduction_band_bottom_percent": {"Pr 5d": 48, "O 2p": 16, "Ta 5d": 15, "the rest": 21}, "shares_of_the_highest_filled_state_percent": {"O 2p": 99, "the rest": 1}, "shares_of_the_lowest_empty_state_percent": {"Pr 5d": 48, "Ta 5d": 16, "O 2p": 15, "the rest": 20}}, "ground_state": {"method": "r²SCAN", "program": "our DFT code", "energy_above_hull_meV_per_atom": 0, "magnetic_order_without_4f_moments": "none"}, "notes_on_the_results": {"notes": ["The highest energy at which K 3p holds most of the states is −12.54 eV, and the next band begins 8.45 eV above that."]}, "run_times": {"this_property": ["Our DFT code, r²SCAN single point with density of states (18 atoms, 75 k-points, 700-point k-mesh for the density of states): 18 s on 16 vCPUs (AMD EPYC)."]}}